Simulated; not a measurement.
{"formula": "BaGa4O7", "space_group": "Pmn2_1", "property": "point defect", "of": {"defect": "Cl on O's site", "site": ["O", "4b", 0.1265, 0.7232, 0.8597]}, "method": {"name": "DD-RSH-CAM supercell at one k-point, with the atoms held where r²SCAN left them after a search in PBEsol, and corrected for its size", "program": "VASP 6.6.1, with our DFT code for the band gap and the permittivities, and pydefect 0.10.1 for the correction", "known_error": "Seventeen donors' levels were 0.19 eV from measured ones on average, but the six deeper than 0.1 eV were 0.4 off and the worst 1.7."}, "notes": ["Only the nearest neighbours are listed, so longer bonds may be left out.", "In our tests on nine oxides of Zn, Cd or main-group metals, DD-RSH-CAM's gap was always wider than the measured one, by 0.7 eV on average. So this gap may be too wide, and levels may lie nearer one edge or both than is given.", "The remaining notes are on the crystal's structure and ground state.", "The gap in r²SCAN is typically 20 to 30% too narrow, by our tests."], "values": {"host_band_gap_eV": 6.49, "stable_charges": [1, -1], "transition_levels": [{"charges": "+1/-1", "above_valence_band_eV": 6.1, "below_conduction_band_eV": 0.39}]}, "structure": {"cell": {"a": 13.109, "b": 5.237, "c": 4.985}, "sites": [["Ba", "2a", 0, 0.1772, 0], ["Ga", "4b", 0.1172, 0.6782, 0.4955], ["Ga", "4b", 0.249, 0.1871, 0.4841], ["O", "2a", 0, 0.8244, 0.3799], ["O", "4b", 0.1265, 0.7232, 0.8597], ["O", "4b", 0.1282, 0.3399, 0.4109], ["O", "4b", 0.2319, 0.8505, 0.3551]], "relaxed_in": "r²SCAN", "starting_structure": "a calculated one from the Alexandria database"}, "ground_state": {"method": "r²SCAN", "program": "our DFT code", "energy_above_hull_meV_per_atom": 37, "magnetic_order": "none"}, "notes_on_the_results": {"notes": ["Charges from +1 to −1 were calculated, in a supercell of 96 atoms whose images lie 10.5 Å apart. There, at one mean-value k-point, away from Γ, VASP relaxed 13 defect structures with PBEsol, and then, with r²SCAN, the best at each charge that the defect held. A relaxation stops, often at its first step in the second functional, once it is predicted to gain under 4 meV more in the first or 8 meV in the second, and that gain is counted. One that runs out of steps may have up to 50 meV left. The size correction (after Kumagai and Oba) uses a static permittivity of 10.8 to 15.2 by axis. Of three sites it is on the one that is lowest at a charge of +1, by 0.68 and 1.56 eV in PBEsol. Its other charges were started only there, and on another site its levels may differ. Of the four sites that O has, only three were calculated.", "VASP then ran DD-RSH-CAM on three of the defect's structures and on the perfect cell, with the atoms held. Those are the states that were stable in r²SCAN or might become so, and the hybrid hasn't tested any other charge. The valence-band top is the perfect cell's highest level, moved by r²SCAN's step from its k-point to the true top, and the gap of 6.5 eV is DD-RSH-CAM's by our DFT code. DD-RSH-CAM's share of exact exchange falls from 100% at short range to 30% at long range, which is the inverse of the crystal's electronic permittivity, and is half way between at 0.4 Å.", "As the Fermi level rises through the gap, the defect's charge goes from +1 to −1. (+1/−1) lies 6.10 eV above the valence-band top and 0.39 eV below the conduction-band bottom. It takes more than one electron at once (negative U), and there the charge 0 lies 0.36 eV higher by a hydrogen-like estimate.", "Counting from the valence-band top, the study from r²SCAN's energies, in HSE06's gap of 4.6 eV, has (+1/−1) at 4.53 eV. That puts (+1/−1) 0.05 eV below HSE06's conduction-band bottom.", "At a charge of +1, it has 1 Ga at 2.22 Å, where O had 2 Ga at 1.81 to 1.83 Å (of which 1 Ga is now 2.81 Å away), and lies 0.3 Å off the site, and one Ga atom has moved 1.0 Å away from the defect's site. At a charge of −1, it has 4 Ga at 2.59 to 3.21 Å, 4 O at 2.68 to 3.03 Å and 2 Ba at 2.85 to 3.24 Å, where O had 2 Ga at 1.81 to 1.83 Å, 1 O at 2.91 Å and 1 Ba at 2.98 Å, and lies 1.4 Å off the site.", "At a charge of −1 the extra electrons spread widely from each of the search's usual starting structures that settled in PBEsol, whose conduction band lies too low. So four distorted starting structures were relaxed again at a k-point where that band lies 0.77 eV higher. The lowest structure that kept those electrons localised was relaxed in r²SCAN at the usual k-point, and kept them there too.", "The remaining notes are on the crystal's structure and ground state.", "The crystal lies 37 meV per atom above another structure of this formula, one built by analogy with a form of BaFe₄O₇, in space group P6_3/m."]}, "run_times": {"this_property": ["Our DFT code, r²SCAN DFPT permittivity and Born charges with their ground state (24 atoms, 32 k-points, further k-points of its own for the field's response): 42 s on 16 vCPUs (AMD EPYC).", "Our DFT code, RPA@r²SCAN dielectric matrix at one q-point with its ground state (24 atoms, 4 k-points, 1,428 empty bands, 150 eV screening cutoff): 1.9 min on 16 vCPUs (AMD EPYC).", "Our DFT code, DD-RSH-CAM single point (24 atoms, 18 k-points): 2.1 min on 16 vCPUs (Intel Xeon).", "Our DFT code, r²SCAN single point (24 atoms, 32 k-points): 17 s on 4 vCPUs (AMD EPYC).", "Our DFT code, HSE06 single point (24 atoms, 18 k-points): 84 s on 16 vCPUs (AMD EPYC).", "Our DFT code, r²SCAN single point with band energies (24 atoms, 64 k-points, bands at 4 k-points): 24 s on 4 vCPUs (AMD EPYC).", "Our DFT code, r²SCAN DFPT Γ-point phonons, permittivity and Born charges with their ground state (24 atoms, 32 k-points, further k-points of its own for the field's response): 2.0 min on 16 vCPUs (AMD EPYC).", "pydefect, finite-size charge corrections, 18 runs: 2 to 5 s each on 4 vCPUs (AMD EPYC), summing to 43 s.", "Its runs, timed or not, include those on the perfect crystal, and the semilocal search for the defect's structures."]}}